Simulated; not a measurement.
{"formula": "Nb2Co3Ga2", "space_group": "R3m", "property": "relaxed structure and formation energy", "method": {"name": "r²SCAN", "program": "dft", "known_error": "On magnetic metals in our tests, it missed measured formation enthalpies by 0.08 eV per atom and volumes by 2% on average. Its competing phases and elements may have used any of our builds. Put on one zero, their energies agreed within 0.13 meV per atom in nine of ten, but about one magnetic run in fifty ended in another state."}, "notes": ["A learned potential took the relaxation's first steps, and DFT finished it. No distortion of lower symmetry was looked for, except any that an order of spins or orbitals brings, so the crystal may be unstable against one.", "The hull is built from a list of measured and predicted phases of these elements, in the same method. Most of those were relaxed by a learned potential and then loosely by DFT, which in a few left the potential's cell as it was.", "In our tests the cohesive energies of 22 transition metals missed by 0.4 eV per atom on average, and a compound carries its elements' errors in proportion.", "A label such as Nb1 counts that element's sites, in the structure's order.", "The formation energy is relative to bcc Nb, ferromagnetic fcc Co (lower in r²SCAN than its usual form) and α-Ga.", "Our list of phases has no other structure of this formula, so none was compared.", "r²SCAN puts the magnetic metals Cr, Fe and Co too low in energy beside many of their compounds, so one that has been made can seem unstable, most of all where that element is among its competing phases. In our tests, the formation energies of CoSb, Co₂P, Zr₂Co, HfCo₂, FeGe, FeSi and Cr₃Si lay about 0.1 to 0.2 eV per atom above measured ones, but those of Pt's alloys with Cr or Fe (CrPt₃, FePt, FePt₃ and Fe₃Pt) lay about as far below.", "r²SCAN can give a metal moments that are too large, or that the real one lacks, and can choose the wrong order."], "caution": "Some of these results are doubtful; see the notes after them.", "structure": {"cell": {"a": 4.114, "c": 19.999}, "sites": [["Nb", "3a", 0, 0, 0], ["Nb", "3a", 0, 0, 0.4893], ["Co", "3a", 0, 0, 0.1228], ["Co", "3a", 0, 0, 0.618], ["Co", "3a", 0, 0, 0.8712], ["Ga", "3a", 0, 0, 0.2499], ["Ga", "3a", 0, 0, 0.7422]], "relaxed_in": "r²SCAN", "before_relaxation": {"source": "a calculated one, made by putting other elements into a structure from the Materials Project or the Crystallography Open Database and relaxing it with the learned potential PET-OMat", "space_group": "R3m", "cell": {"a": 4.149, "c": 20.096}, "sites": [["Nb", "3a", 0, 0, 0], ["Nb", "3a", 0, 0, 0.4887], ["Co", "3a", 0, 0, 0.1234], ["Co", "3a", 0, 0, 0.6166], ["Co", "3a", 0, 0, 0.8709], ["Ga", "3a", 0, 0, 0.2506], ["Ga", "3a", 0, 0, 0.7416]]}}, "values": {"formation_energy_eV_per_atom": -0.291, "energy_above_hull_meV_per_atom": 66, "cohesive_energy_eV_per_atom": 4.97, "band_gap_eV": 0.0, "states_at_fermi_level_per_eV_per_atom": 0.23, "unenhanced_sommerfeld_coefficient_mJ_per_K2_per_mol_of_atoms": 0.55, "density_g_per_cm3": 8.53, "volume_Å3_per_atom": 13.96, "magnetic_order": "ferrimagnetic", "kind_of_order_is_decided_in_this_method": true, "net_moment_μB_per_formula_unit": 0.92, "dimensions_of_bonding": 3, "is_polar": true, "nearest_neighbours_Å": {"Nb–Co": 2.46, "Co–Ga": 2.47}, "neighbours": {"Nb1": "5 Co (1 at 2.46, 3 at 2.57 and 1 at 2.58 Å) and 6 Ga (3 at 2.82 and 3 at 2.90 Å)", "Nb2": "7 Co (3 at 2.47 and 4 at 2.57 Å) and 6 Ga (3 at 2.87 and 3 at 3.03 Å)", "Co1": "4 Nb (1 at 2.46 and 3 at 2.47 Å), 4 Ga (1 at 2.54 and 3 at 2.56 Å) and 3 Co at 2.88 Å", "Co2": "4 Ga (3 at 2.47 and 1 at 2.49 Å), 4 Nb at 2.57 Å and 3 Co at 2.86 Å", "Co3": "4 Ga (3 at 2.54 and 1 at 2.58 Å), 4 Nb (3 at 2.57 and 1 at 2.58 Å) and 6 Co (3 at 2.86 and 3 at 2.88 Å)", "Ga1": "7 Co (3 at 2.47 and 4 at 2.54 Å) and 6 Nb (3 at 2.90 and 3 at 3.03 Å)", "Ga2": "5 Co (1 at 2.49, 3 at 2.56 and 1 at 2.58 Å) and 6 Nb (3 at 2.82 and 3 at 2.87 Å)"}, "shortest_distances_of_other_pairs_Å": {"Nb–Nb": 3.92, "Ga–Ga": 3.97}, "lowest_mixture_of_other_formulas": [{"formula": "Co2NbGa", "space_group": "Fm-3m", "share_of_atoms": 0.825, "formation_energy_eV_per_atom": -0.344, "structure_is_from": "the Materials Project"}, {"formula": "Nb2CoGa3", "space_group": "P6_3/mmc", "share_of_atoms": 0.095, "formation_energy_eV_per_atom": -0.386, "structure_is_from": "Alexandria"}, {"formula": "Nb3Ga2", "space_group": "P4/mbm", "share_of_atoms": 0.079, "formation_energy_eV_per_atom": -0.449, "structure_is_from": "the Materials Project"}], "energy_above_that_mixture_meV_per_atom": 66}, "notes_on_the_results": {"notes": ["The states at the Fermi level are averaged over about 0.1 eV. Its bands overlap so little that this average may be what gives it most of them, so they and the Sommerfeld coefficient are only rough.", "In its magnetic order, a distortion shifts atoms by up to 0.03 Å, which is averaged out in the structure that is given.", "Any gap is under 0.05 eV, as the valence and conduction bands touch or nearly do."]}, "run_times": {"relaxation_and_ground_state": ["r²SCAN single point, 6 runs (7 atoms): from 8 s (500 k-points, light settings) to 34 s (864 k-points, spin-polarised) on 4 vCPUs (AMD EPYC), summing to 1.8 min.", "r²SCAN single point, 12 runs (spin-polarised): from 12 s (14 atoms, 256 k-points, light settings) to 3.1 min (28 atoms, 128 k-points, light settings) on 16 vCPUs (AMD EPYC), summing to 13 min.", "r²SCAN relaxation, 3 runs (spin-polarised): from 18 s (7 atoms, 500 k-points, 7 steps) to 2.6 min (28 atoms, 120 k-points, 5 steps) on 16 vCPUs (AMD EPYC), summing to 3.6 min.", "r²SCAN single point with band energies, 4 runs (28 atoms, 216 k-points, spin-polarised): from 2.1 min (bands at 21 k-points) to 4.7 min (bands at 198 k-points) on 16 vCPUs (AMD EPYC), summing to 12 min.", "Together these used 7.8 vCPU-hours."]}}